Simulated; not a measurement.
{"formula": "CoSc2IrO8", "space_group": "Cmmm", "property": "magnetic moments under pressure", "method": {"name": "r²SCAN+U (U = 2.3 eV on Co), from cells of slightly less and more volume with the shape and atoms relaxed, at 0 K", "program": "dft", "known_error": "In our tests of r²SCAN on three strongly magnetic metals, the net moment's fall with pressure was within 12% of the measured one in two of them, but three times too small in YFe₂, and in 29 crystals whose d ln m/d ln V was 1 or more, another meta-GGA found no magnetic order in half, and typically differed by a factor of two in the rest."}, "notes": ["The values leave out spin–orbit coupling.", "The remaining notes are on the crystal's structure and ground state.", "The magnetic orders were compared without spin–orbit coupling, which is strong on Ir, and can change which is lowest.", "r²SCAN+U can choose the wrong magnetic order, or give one to a crystal that really has none."], "caution": "The crystal's structure or ground state is in some doubt; see the notes after the results.", "values": {"log_moment_slope_with_log_volume": 0.55, "hydrostatic_bulk_modulus_GPa": 174}, "structure": {"cell": {"a": 6.407, "b": 6.72, "c": 6.303}, "sites": [["Co", "2a", 0, 0, 0], ["Sc", "4l", 0, 0.5, 0.2433], ["Ir", "2d", 0, 0, 0.5], ["O", "4g", 0.2845, 0, 0], ["O", "4h", 0.2931, 0, 0.5], ["O", "8n", 0, 0.1867, 0.2738]], "relaxed_in": "r²SCAN+U (U = 2.3 eV on Co)", "starting_structure": "a calculated one from the Alexandria database"}, "ground_state": {"method": "r²SCAN+U", "program": "dft", "energy_above_hull_meV_per_atom": 95, "magnetic_order": "ferrimagnetic"}, "notes_on_the_results": {"notes": ["With 2% less and more volume (steps of 0.02 in ln V), and the shape and atoms relaxed, in the same magnetic order, the pressure changes by +3.62 and −3.33 GPa, which is a bulk modulus of 174 GPa. Each 1% of volume changes a by 0.29%, b by 0.45% and c by 0.26%.", "The integral of the spin density's size, which is 0.41 μB per atom, changes by −1.21% when squeezed and by +0.99% when stretched, so d ln m/d ln V is 0.55. The net moment changes by −0.029 and +0.019 μB per formula unit.", "The remaining notes are on the crystal's structure and ground state.", "The crystal comes out as a metal with its U, which suits insulators: a U favours moments, and an order of charges or orbitals that would open a gap can be missed.", "Spin–orbit coupling takes the ground state's density of states at the Fermi level from 0.26 to 0.32 per eV per atom."]}, "run_times": {"this_property": ["r²SCAN+U relaxation in a fixed cell, 6 runs (12 atoms, 640 k-points, spin-polarised): from 29 s (3 steps) to 49 s (6 steps) on 16 vCPUs (AMD EPYC), summing to 4.1 min."]}}